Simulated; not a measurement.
{"formula": "Y2TeSe2", "space_group": "Immm", "property": "point defect", "of": {"defect": "Dy on Y's site"}, "method": {"name": "HSE06 supercell at one k-point, with the atoms held where r²SCAN+rVV10 left them after a search in PBEsol, and corrected for its size, with the 4f electrons of Dy held in the core, as many as Dy³⁺ has", "program": "VASP 6.6.1, with our DFT code for the band gap and the permittivities, and pydefect 0.10.1 for the correction", "known_error": "This sort of defect wasn't checked systematically, but donors' levels deeper than 0.1 eV were 0.3 eV from measured ones on average, and anion vacancies' 0.5 eV; any level at which the 4f shell of Dy gains or loses an electron is missing, and so is any charge that needs one; it binds localised holes less deeply than our study in r²SCAN, by up to 2 eV in the widest gaps."}, "notes": ["Charges from +2 to −2 were calculated, in a supercell of 50 atoms whose images lie 12.0 Å apart. There, at one mean-value k-point, away from Γ, VASP relaxed 16 defect structures with PBEsol, and then, with r²SCAN+rVV10, the best at each charge that the defect held. A relaxation stops, often at its first step in the second functional, once it is predicted to gain under 4 meV more in the first or 8 meV in the second, and that gain is counted. One that runs out of steps may have up to 50 meV left. The size correction (after Kumagai and Oba) uses a static permittivity of 11.9 to 16.4 by axis.", "The 4f electrons of Dy are held in the core, so any band edge, level or trapping that they would bring is left out.", "An electron that might trap itself beside it wasn't sought. Only the nearest neighbours are listed, so longer bonds may be left out.", "The remaining notes are on the crystal's structure and ground state.", "The gap in r²SCAN+rVV10 is typically 20 to 30% too narrow, by our tests.", "With spin–orbit coupling a gap in r²SCAN+rVV10 is usually too narrow, so it needn't be nearer the real one than the gap without."], "values": {"host_band_gap_eV": 2.14, "stable_charges": [0], "transition_levels": []}, "structure": {"cell": {"a": 4.225, "b": 5.631, "c": 13.301}, "sites": [["Y", "4i", 0, 0, 0.1658], ["Te", "2b", 0, 0.5, 0.5], ["Se", "4j", 0.5, 0, 0.3096]], "relaxed_in": "r²SCAN+rVV10", "starting_structure": "a calculated one, made by putting other elements into a structure from the Materials Project or the Crystallography Open Database and relaxing it with the learned potential PET-OMat"}, "ground_state": {"method": "r²SCAN+rVV10", "program": "our DFT code", "energy_above_hull_meV_per_atom": 14, "magnetic_order": "none"}, "notes_on_the_results": {"notes": ["VASP then ran HSE06 on two of the defect's structures and on the perfect cell, with the atoms held. Those are the states that were stable in r²SCAN or might become so, and the hybrid hasn't tested any other charge. The valence-band top is the perfect cell's highest level, moved by r²SCAN's step from its k-point to the true top, and the gap of 2.1 eV is HSE06's by our DFT code. These values leave out spin–orbit coupling, which narrows the ground state's gap by 0.15 eV.", "The defect is neutral at every Fermi level, with no level found in the gap. No positive state was found to be stable in the gap (though the crossing (+1/0) lies only 0.19 eV inside the valence band). No negative state was found to be stable in the gap.", "Counting from the valence-band top, the study from r²SCAN+rVV10's energies, in the same gap, has (+1/0) at 0.03 eV. That study's energy at a charge of +1 isn't plain r²SCAN's, whose self-interaction tends to spread a carrier. The trapped hole's energy is taken from its orbital, as calculated in the same structure without that carrier.", "At a charge of 0, it has 4 Se at 2.84 Å and 2 Te at 3.06 Å, where Y had 4 Se at 2.84 Å and 2 Te at 3.05 Å."]}, "run_times": {"this_property": ["Our DFT code, r²SCAN single point, 2 runs (5 atoms): 6 s (64 k-points) and 6 s (240 k-points) on 4 vCPUs.", "Our DFT code, r²SCAN single point with band energies, 2 runs (5 atoms, 64 k-points): 5 s (bands at 9 k-points) and 10 s (bands at 78 k-points) on 4 vCPUs.", "Our DFT code, HSE06 single point with band energies (5 atoms, 72 k-points, bands at 5 k-points): 83 s on 16 vCPUs (Intel Xeon).", "Our DFT code, r²SCAN single point with band energies (5 atoms, 135 k-points, bands at 4 k-points): 10 s on 4 vCPUs (Intel Xeon).", "Our DFT code, r²SCAN DFPT Γ-point phonons, permittivity and Born charges with their ground state (5 atoms, 96 k-points, further k-points of its own for the field's response): 27 s on 16 vCPUs (Intel Xeon).", "pydefect, finite-size charge corrections, 19 runs: 1 to 3 s each on 4 vCPUs (AMD EPYC), summing to 46 s.", "Its runs, timed or not, include those on the perfect crystal, and the semilocal search for the defect's structures."]}}